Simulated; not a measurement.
{"formula": "Sr3NbV2O9", "space_group": "P2", "property": "effective masses", "method": {"name": "r²SCAN+U without spin–orbit coupling or phonons, as the bare bands' conductivity masses, averaged over each edge's carriers at 300 K", "program": "The DFT code and BoltzTraP2 26.3.1"}, "notes": ["A carrier's mass is the harmonic mean over directions.", "The distance to the next band is the least at one k-point, among the states within 0.1 eV of the edge.", "The moments are held in their order, which a real crystal may have lost at 300 K. Another order, even of nearly the same energy, can halve or double a heavy mass.", "Values are capped at 50 mₑ. A heavier mass is only rough, and the interpolation's noise can make it far too light.", "These masses can depend strongly on the U, and with the same U two codes differed by a quarter in one of our tests. Real carriers in such a crystal may hop as small polarons, which are left out.", "The remaining notes are on the crystal's structure and ground state.", "In our tests on oxides, the gap in r²SCAN with a U missed measured ones by 0.5 eV on average, and was about as often too wide as too narrow.", "r²SCAN+U can choose the wrong magnetic order, or give one to a crystal that really has none.", "With a U, an order of the d orbitals can distort a crystal far more than it really does."], "caution": "Some of these results are doubtful; see the notes after them.", "structure": {"cell": {"a": 6.806, "b": 5.552, "c": 9.617, "beta": 90.1}, "sites": [["Sr", "1a", 0, 0, 0], ["Sr", "1b", 0, 0.4843, 0.5], ["Sr", "2e", 0.3281, 0.4897, 0.1663], ["Sr", "2e", 0.3305, 0.9942, 0.6654], ["Nb", "1c", 0.5, 0.9928, 0], ["Nb", "1d", 0.5, 0.4908, 0.5], ["V", "2e", 0.1538, 0.497, 0.8311], ["V", "2e", 0.156, 0.9899, 0.3343], ["O", "1a", 0, 0.4844, 0], ["O", "1b", 0, 0.9839, 0.5], ["O", "2e", 0.0045, 0.2366, 0.752], ["O", "2e", 0.0079, 0.73, 0.7531], ["O", "2e", 0.3297, 0.9933, 0.1663], ["O", "2e", 0.331, 0.2432, 0.417], ["O", "2e", 0.3314, 0.4924, 0.667], ["O", "2e", 0.3315, 0.7457, 0.9164], ["O", "2e", 0.3327, 0.7433, 0.4136], ["O", "2e", 0.3348, 0.2522, 0.9146]], "relaxed_in": "r²SCAN+U (U = 1 eV on V)", "starting_structure": "a calculated one from the Alexandria database"}, "values": {"electron_mass_mₑ": 12, "electron_masses_by_direction_mₑ": {"along b": 7.4, "at 11° from [101]": 9.8, "at 9° from [10−1]": "over 50"}, "electron_density_of_states_mass_mₑ": 8.9, "effective_density_of_conduction_states_at_300_K_per_cm3": 6.6e+20, "distance_to_the_next_conduction_band_of_its_spin_eV": 0.02, "hole_mass_mₑ": 2.9, "hole_masses_by_direction_mₑ": {"at 26° from the normal to the bc plane": 2.1, "along b": 2.6, "at 9° from [10−1]": 6.6}, "hole_density_of_states_mass_mₑ": 8.8, "effective_density_of_valence_states_at_300_K_per_cm3": 6.6e+20, "distance_to_the_next_valence_band_of_its_spin_eV": 0.0}, "ground_state": {"method": "r²SCAN+U", "program": "dft", "energy_above_hull_meV_per_atom": 0, "magnetic_order": "antiferromagnetic"}, "notes_on_the_results": {"notes": ["Electrons: 7.37 mₑ along b, 9.78 at 11° from [101] and 54 at 9° from [10−1], with a harmonic mean of 11.7. Their density-of-states mass, with all bands and valleys, is 8.88 mₑ. At the edge's own wavevector, the next band of its spin lies 0.09 eV higher. Among the states within 0.1 eV of the edge, that vertical distance falls to about 0.02 eV.", "Two bands of one spin meet at the valence top.", "The gap of these bands, 0.88 eV, is well under HSE06's, 1.72, but HSE06 can overstate the gaps of such compounds, so either may be the nearer.", "The magnetic cell is twice as large as the crystal's primitive cell. That folds the bands, so the next band can be the same one, brought from another wavevector.", "The remaining notes are on the crystal's structure and ground state.", "The crystal's relaxation began in space group P-3m1 with 15 atoms in the primitive cell, and didn't keep that symmetry.", "Against the structure on which the magnetic orders were first compared, the lowest one's relaxation shifts atoms by up to 0.06 Å."], "on_the_method": {"known_error": "We have no test on magnets or on bands as narrow as its electrons', whose masses depend strongly on the functional and the U, and whose real carriers often hop as small polarons."}}, "run_times": {"this_property": ["r²SCAN+U single point with band energies, 9 runs (60 atoms, 72 k-points, spin-polarised): from 2.5 min (bands at 1 k-point) to 13 min (bands at 261 k-points) on 16 vCPUs (AMD EPYC), summing to 75 min.", "BoltzTraP2, band interpolation and Boltzmann transport (60 atoms, 20 bands, 700 irreducible k-points): 13 s on 4 vCPUs (Intel Xeon).", "Together these used 20 vCPU-hours."]}}